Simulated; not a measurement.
{"formula": "KBa2CeF8", "space_group": "I-4m2", "property": "effective masses", "method": {"name": "r²SCAN+U without spin–orbit coupling or phonons, as the bare bands' conductivity masses, averaged over each edge's carriers at 300 K", "program": "The DFT code and BoltzTraP2 26.3.1"}, "notes": ["A carrier's mass is the harmonic mean over directions.", "The distance to the next band is the least at one k-point, among the states within 0.1 eV of the edge.", "The masses are averaged over magnetic domains.", "A density-of-states mass is that of one band with both spins which would hold as many carriers.", "The moments are held in their order, which a real crystal may have lost at 300 K. Another order, even of nearly the same energy, can halve or double a heavy mass.", "Values are capped at 50 mₑ. A heavier mass is only rough, and the interpolation's noise can make it far too light.", "These masses can depend strongly on the U, and with the same U two codes differed by a quarter in one of our tests. Real carriers in such a crystal may hop as small polarons, which are left out.", "Coordinates of k are in the reciprocal axes of the conventional cell.", "The remaining notes are on the crystal's structure and ground state.", "In our tests on UO₂, CeO₂ and CeF₃, the gap in r²SCAN+U was about 1 to 3 eV too narrow (against the measured gaps in Chen and Kaltsoyannis, J. Phys. Chem. C 126, 11426, 2022; Lukens et al., Chemical Science, 2023; and Itoh et al., Journal of Luminescence, 2009).", "r²SCAN+U can choose the wrong magnetic order, or give one to a crystal that really has none."], "caution": "Some of these results are doubtful; see the notes after them.", "structure": {"cell": {"a": 6.026, "c": 12.124}, "sites": [["K", "2a", 0, 0, 0], ["Ba", "2b", 0, 0, 0.5], ["Ba", "2c", 0, 0.5, 0.25], ["Ce", "2d", 0, 0.5, 0.75], ["F", "16j", 0.2299, 0.2626, 0.6347]], "relaxed_in": "r²SCAN+U (U = 1 eV on Ce)", "starting_structure": "a calculated one from the Alexandria database"}, "values": {"electron_mass_mₑ": "over 50", "electron_masses_by_direction_mₑ": {"in the ab plane": "over 50", "along c": "over 50"}, "electron_density_of_states_mass_mₑ": 41, "effective_density_of_conduction_states_at_300_K_per_cm3": 6.7e+21, "conduction_bottom_at": "zone-boundary point k = (0.5, 0.5, 0)", "distance_to_the_next_conduction_band_of_its_spin_eV": 0.0, "distance_to_the_conduction_bottom_of_the_other_spin_eV": 0.84, "hole_mass_mₑ": "over 50", "hole_masses_by_direction_mₑ": {"in the ab plane": "over 50", "along c": "over 50"}, "hole_density_of_states_mass_mₑ": 25, "effective_density_of_valence_states_at_300_K_per_cm3": 3.1e+21, "valence_top_at": "zone-boundary point k = (0, 0, 1)", "distance_to_the_next_valence_band_of_its_spin_eV": "over 3", "distance_to_the_valence_top_of_the_other_spin_eV": "over 3"}, "ground_state": {"method": "r²SCAN+U", "program": "dft", "energy_above_hull_meV_per_atom": 15, "magnetic_order": "ferromagnetic", "kind_of_order_is_decided_in_this_method": false}, "notes_on_the_results": {"notes": ["The conduction band comes within 0.02 eV of its bottom at the zone-boundary point k = (0, 0, 1) too.", "Electrons, whose edge lies at the zone-boundary point k = (0.5, 0.5, 0): 770 mₑ in the ab plane and 3200 along c, with a harmonic mean of 1000. Their band comes within 0.02 eV of that edge at the zone-boundary point k = (0, 0, 1), where the gap counts as direct. Their density-of-states mass, that of one band with both spins which would hold as many carriers as all their valleys do, is 41.3 mₑ. At the edge's own wavevector, the next band of its spin lies 0.01 eV higher. Among the states within 0.1 eV of the edge, that vertical distance falls to zero. The other spin's edge lies about 0.84 eV higher.", "Holes, whose edge lies at the zone-boundary point k = (0, 0, 1): 470 mₑ in the ab plane and 96000 along c, with a harmonic mean of 700. Their density-of-states mass, that of one band with both spins which would hold as many carriers as all their valleys do, is 24.6 mₑ. At the edge's own wavevector, the next band of its spin lies 4.32 eV lower. Among the states within 0.1 eV of the edge, that vertical distance is no smaller. The other spin's edge lies about 4.32 eV lower.", "HSE06 puts the valence top at zone-boundary point k = (0.5, 0.5, 0), so the holes' masses may differ from these.", "The gap of these bands, 2.04 eV, is well under HSE06's, 4.25, so their edges may be other states than the real ones, or have other shapes.", "The conduction band may be cerium's 4f, which r²SCAN misplaces.", "The remaining notes are on the crystal's structure and ground state.", "The magnetic order is undecided, since the lowest states are too close to rank with confidence.", "An order of the f orbitals strains the crystal by up to 0.4% and shifts atoms by up to 0.02 Å, which is averaged out in the structure that is given."], "on_the_method": {"known_error": "We have no test on magnets or on bands as narrow as its electrons' and holes', whose masses depend strongly on the functional and the U, and whose real carriers often hop as small polarons."}}, "run_times": {"this_property": ["r²SCAN+U single point with band energies, 4 runs (12 atoms, 180 k-points, spin-polarised): from 41 s (bands at 48 k-points) to 1.9 min (bands at 320 k-points) on 16 vCPUs (Intel Xeon), summing to 5.2 min.", "r²SCAN+U single point with band energies (12 atoms, 180 k-points, bands at 1 k-point, spin-polarised): 2.1 min on 4 vCPUs (Intel Xeon).", "BoltzTraP2, band interpolation and Boltzmann transport (12 atoms, 4 bands, 48 irreducible k-points): 3 s on 4 vCPUs (Intel Xeon).", "Together these used 92 vCPU-minutes."]}}